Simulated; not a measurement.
{"formula": "MnIrSn", "space_group": "F-43m", "property": "relaxed structure and ground state", "method": {"name": "MS2", "program": "VASP 6.6.1", "in_general": "The crystal is relaxed with density functional theory in VASP, a plane-wave PAW code, using MS2, a meta-GGA functional, with spin. DFT starts from a learned potential's guess (PET-MAD or PET-OMat) where that lies near the starting structure, and from the starting structure too where the guess goes far. A few collinear magnetic orders are tried wherever a moment survives, and the relaxation keeps the starting symmetry unless such an order lowers it. All this is at 0 K, for perfectly ordered crystals, without zero-point energy, spin–orbit coupling, a Hubbard U or long-range dispersion forces. VASP gives the energies, forces and stresses, and our own optimiser moves the atoms and the cell, with the stress corrected for the finite cutoff. In our tests, runs on one structure settled in states up to 0.17 eV per atom apart, and volumes were up to 8% too small.", "caveats": ["In our tests on magnetic metals, MS2's runs in VASP on one structure settled in states up to 0.17 eV per atom apart."]}, "structure": {"cell": {"a": 6.118}, "sites": [["Mn", "4a", 0, 0, 0], ["Ir", "4c", 0.25, 0.25, 0.25], ["Sn", "4b", 0.5, 0.5, 0.5]], "relaxed_in": "MS2", "starting_structure": "a calculated one from the Open Quantum Materials Database", "before_relaxation": {"space_group": "F-43m", "cell": {"a": 6.149}, "sites": [["Mn", "4a", 0, 0, 0], ["Ir", "4c", 0.25, 0.25, 0.25], ["Sn", "4b", 0.5, 0.5, 0.5]]}}, "values": {"volume_Å3_per_atom": 19.08, "density_g_per_cm3": 10.61, "formation_energy_eV_per_atom": -0.13, "band_gap_eV": 0.0, "magnetic_order": "antiferromagnetic", "net_spin_moment_μB_per_formula_unit": 0.0, "largest_atomic_spin_moment_μB": 3.76}, "notes_on_the_results": {"notes": ["Relaxed MnIrSn: space group F-43m, 3 atoms in the primitive cell, 19.08 Å³ per atom, 10.61 g/cm³", "Neighbours: Mn has 4 Ir at 2.65 Å and 6 Sn at 3.06 Å. Ir has 4 Sn at 2.65 Å and 4 Mn at 2.65 Å. Sn has 4 Ir at 2.65 Å and 6 Mn at 3.06 Å.", "Formation energy: −0.130 eV per atom, from antiferromagnetic distorted δ-Mn (space group I4/mmm, not its usual form), fcc Ir (space group Fm-3m) and white Sn (space group I4_1/amd; MS2 puts this form 101 meV per atom lower than grey Sn).", "Magnetism: antiferromagnetic, with no net moment. Spins are opposed in half of the Mn–Mn pairs at 4.33 Å and in all at 6.12 Å. The spins form alternating (111) layers, 3.5 Å apart. The moments within atomic spheres, whose radii are about 0.4 of each atom's shortest bond and so grow with it, are Mn ±3.76, Ir ±0.04 μB.", "This is the lowest state found from five collinear starts. On the structure relaxed from parallel spins, rougher runs with fewer k-points give the states these energies in meV per Mn, by the share of Mn–Mn pairs that are opposed: 2/3 at 4.34 Å and none at 6.14 Å, −158; this order (half at 4.34 Å and all at 6.14 Å), −150; 2/3 at 4.34 Å and 1/3 at 6.14 Å, −141; 7/12 at 4.34 Å and half at 6.14 Å, −121; parallel, 0. With each relaxed and with the full k-points, this state lies 151 meV per Mn below parallel spins. The order that is lowest in the list ends 4.3 meV per Mn above this one.", "This order strains the crystal by up to 0.3% and shifts atoms by up to 0.04 Å, which is averaged out in the structure above.", "Band gap (MS2): none, so it is a metal. The density of states at the Fermi level, averaged over about 0.1 eV, is 0.49 per eV per atom."]}, "run_times": {"this_calculation": ["The learned potential PET-OMat, first guess at the structure, which DFT may not use (3 atoms): 10 s on 4 vCPUs (AMD EPYC).", "VASP, MS2 single point, 7 runs (spin-polarised, light settings): from 3.4 min (3 atoms, 5×5×5 k-mesh) to 95 min (6 atoms, 216 k-points) on 4 vCPUs, summing to 3.4 h.", "VASP, MS2 single point, 5 runs (spin-polarised): from 8.9 min to 26 min (both of those: 12 atoms, 128 k-points, light settings) on 16 vCPUs (AMD EPYC), summing to 66 min.", "The learned potential PET-OMat, finite-difference Hessian to precondition DFT's relaxation, 7 runs: from 11 s (6 atoms) to 18 s (3 atoms) on 4 vCPUs (AMD EPYC), summing to 94 s.", "VASP, MS2 relaxation, 7 runs (spin-polarised): from 6.8 min (3 atoms, 7×7×7 k-mesh, 3 steps) to 85 min (3 atoms, 12×12×12 k-mesh, 3 steps) on 16 vCPUs (AMD EPYC), summing to 4.7 h.", "VASP, MS2 single point with band energies (6 atoms, 500 k-points, bands at 98 k-points, spin-polarised): 14 min on 16 vCPUs (AMD EPYC).", "Together these used 111 vCPU-hours."]}}